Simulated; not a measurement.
{"material": "amorphous TiO₂ on SiGe", "family": "amorphous insulators on silicon, germanium and other cubic channels", "design": {"channel": "SiGe", "host": "Ti", "guest": null, "share": 0.2, "nitrogen": 0}, "what": "one periodic stack of amorphous TiO₂ and SiGe(001), with two interfaces", "formula": "Ti40Ge44O96Si44", "method": "A stack is periodic, with two abrupt interfaces on SiGe(001), and has no native oxide, interlayer, hydrogen or fixed charge. The insulator has just enough extra anions to take the electrons of the faces' cut bonds. The channel is an unstrained, ordered cell of eight atoms, and not a random alloy. The insulator was melted and quenched between the faces by the learned potential PET-MAD, with every mass set to 25 u, under restraints that keep the channel whole, its back bonds free of anions, the anions apart and the film unpolarised. Then r²SCAN relaxed it for up to about eight steps at one k-point, with the channel's inner planes held, and lined up the two sides by the potentials at their atoms. The insulator's edges are medians over 6 cells of the glass alone, which PET-MAD quenched and r²SCAN relaxed. They are from PBE0 with 1/ε∞ of exact exchange, in one snapshot of PET-MAD's zero-point and 300 K vibrations. The channel's edges are HSE06's at r²SCAN's lattice, with the valence edge raised as spin–orbit coupling raises r²SCAN's. The code is our DFT code, but for the channel's lattice and spin–orbit shift and the glass's ε∞, which are VASP's.", "check_against_measurements": {"summary": "This method failed its check, against internal photoemission from one group on 12 channels and photoemission from seven groups on silicon. Between channels, a change in the insulator's conduction edge over the channel's valence edge was 0.68 eV off (root mean square), where 0.5 was allowed and predicting no change gives 0.70. A change of insulator was 0.69 eV off for electrons, against 0.64, and 0.87 for holes, against 0.92. Without silica, both were about twice as far off as predicting no change. Against internal photoemission, the conduction edges of insulators other than silica lay 0.5 eV too low on silicon, on average, and 0.5 eV too high on germanium. Barriers for holes were 0.7 eV too high on average, and Al₂O₃'s and HfO₂'s on silicon 0.9 to 2.3 eV too high. Nine of the alloy channels weren't compared, SiGe among them. The channel's gap, which the barrier for electrons subtracts, is unchecked, as are the density, the permittivity and the bonds.", "properties": {}}, "caveats": ["The potential feels no long-range field, and it sets where the ions near the interface end up, and so the interface's dipole. Melting eight pairs again in r²SCAN moved their mean barriers by up to 0.7 eV, and the standard errors leave that out.", "A stack has a gap if r²SCAN gives it over 0.3 eV at its one k-point. The others are averaged in, and the mean is unsound if they are the majority.", "By our own rule, a cell is partly crystallised if its cations' strongest Bragg peak is over half a perfect crystal's. Glassy ones have 0.15 to 0.4 of it, and some lie between.", "The hybrid's gaps of these glasses can miss those of real films by about 2 eV either way. Silica's is 9.9 eV against a measured 8.9 (Afanas'ev and Stesmans, 2000)."], "this_stack": {"electron_barrier_ev": 0.697, "hole_barrier_ev": 3.084, "r2scan_gap_at_one_k_point_ev": 0.886}, "mean_of_all_stacks": {"electron_barrier_ev": 0.527, "hole_barrier_ev": 3.253, "percent_with_a_gap": 90.0}, "partly_crystallised": false, "strongest_bragg_peak_of_the_cations": 0.197, "mean_atom_of_the_channel_faces": {"bonds_to_insulator_anions": 2.0, "bonds_to_insulator_cations": 0.062, "bonds_along_the_face": 0.0, "share_with_under_four_bonds": 0.0}, "largest_force_left_ev_angstrom": 0.134, "quench_ps": 14.1, "structure_from_learned_potential": {"lattice_angstrom": [[11.106, 0.0, 0.0], [0.0, 11.106, 0.0], [0.0, 0.0, 30.824]], "sites_fractional": [["Si", 0.0196, 0.0241, 0.4569], ["Ge", 0.2415, 0.2225, 0.4508], ["Si", 0.0335, 0.5142, 0.4568], ["Ge", 0.2207, 0.7469, 0.4556], ["Si", 0.5305, 0.002, 0.4565], ["Ge", 0.7174, 0.2391, 0.4497], ["Si", 0.5232, 0.5284, 0.4495], ["Ge", 0.7505, 0.7283, 0.4439], ["Si", 0.129, 0.3749, 0.409], ["Ge", 0.385, 0.1061, 0.4084], ["Si", 0.1084, 0.8785, 0.4075], ["Ge", 0.3757, 0.6375, 0.4094], ["Si", 0.6103, 0.3783, 0.4036], ["Ge", 0.8808, 0.1308, 0.4103], ["Si", 0.6256, 0.8727, 0.4055], ["Ge", 0.8922, 0.6066, 0.4049], ["Si", 0.0043, 0.2529, 0.3628], ["Ge", 0.2446, 0.9957, 0.3622], ["Si", 0.0005, 0.7477, 0.3608], ["Ge", 0.2511, 0.5033, 0.3631], ["Si", 0.4957, 0.2438, 0.3611], ["Ge", 0.752, 0.004, 0.3626], ["Si", 0.5021, 0.7516, 0.361], ["Ge", 0.7473, 0.4966, 0.3604], ["Si", 0.1223, 0.125, 0.3153], ["Ge", 0.3778, 0.375, 0.3153], ["Si", 0.1223, 0.625, 0.3153], ["Ge", 0.3778, 0.875, 0.3153], ["Si", 0.6223, 0.125, 0.3153], ["Ge", 0.8778, 0.375, 0.3153], ["Si", 0.6223, 0.625, 0.3153], ["Ge", 0.8778, 0.875, 0.3153], ["Si", 0.0027, 0.0, 0.2702], ["Ge", 0.2472, 0.25, 0.2702], ["Si", 0.0027, 0.5, 0.2702], ["Ge", 0.2472, 0.75, 0.2702], ["Si", 0.5027, 0.0, 0.2702], ["Ge", 0.7472, 0.25, 0.2702], ["Si", 0.5027, 0.5, 0.2702], ["Ge", 0.7472, 0.75, 0.2702], ["Si", 0.1223, 0.375, 0.2252], ["Ge", 0.3778, 0.125, 0.2252], ["Si", 0.1223, 0.875, 0.2252], ["Ge", 0.3778, 0.625, 0.2252], ["Si", 0.6223, 0.375, 0.2252], ["Ge", 0.8778, 0.125, 0.2252], ["Si", 0.6223, 0.875, 0.2252], ["Ge", 0.8778, 0.625, 0.2252], ["Si", 0.0027, 0.25, 0.1802], ["Ge", 0.2472, 0.0, 0.1802], ["Si", 0.0027, 0.75, 0.1802], ["Ge", 0.2472, 0.5, 0.1802], ["Si", 0.5027, 0.25, 0.1802], ["Ge", 0.7472, 0.0, 0.1802], ["Si", 0.5027, 0.75, 0.1802], ["Ge", 0.7472, 0.5, 0.1802], ["Si", 0.1223, 0.125, 0.1351], ["Ge", 0.3778, 0.375, 0.1351], ["Si", 0.1223, 0.625, 0.1351], ["Ge", 0.3778, 0.875, 0.1351], ["Si", 0.6223, 0.125, 0.1351], ["Ge", 0.8778, 0.375, 0.1351], ["Si", 0.6223, 0.625, 0.1351], ["Ge", 0.8778, 0.875, 0.1351], ["Si", 0.998, 0.0042, 0.0906], ["Ge", 0.253, 0.2462, 0.0898], ["Si", 0.0039, 0.4971, 0.0913], ["Ge", 0.2521, 0.751, 0.0897], ["Si", 0.5061, 0.993, 0.0899], ["Ge", 0.7456, 0.2526, 0.0894], ["Si", 0.5048, 0.4986, 0.0871], ["Ge", 0.7528, 0.7442, 0.0888], ["Si", 0.1254, 0.3754, 0.0475], ["Ge", 0.3811, 0.1145, 0.0455], ["Si", 0.1158, 0.8742, 0.0488], ["Ge", 0.3908, 0.6372, 0.0421], ["Si", 0.6202, 0.3651, 0.0402], ["Ge", 0.8853, 0.1392, 0.0445], ["Si", 0.6256, 0.8677, 0.0438], ["Ge", 0.8845, 0.6152, 0.0443], ["Si", 0.0332, 0.2398, 0.9985], ["Ge", 0.2243, 0.0117, 0.0029], ["Si", 0.0204, 0.7344, 0.0033], ["Ge", 0.2311, 0.5281, 0.0067], ["Si", 0.5113, 0.2165, 0.9978], ["Ge", 0.7352, 0.0228, 0.0049], ["Si", 0.5482, 0.7215, 0.9933], ["Ge", 0.7536, 0.4948, 0.9959], ["O", 0.843, 0.3955, 0.8639], ["O", 0.0005, 0.5304, 0.5904], ["O", 0.5922, 0.3157, 0.7459], ["O", 0.0602, 0.3379, 0.8639], ["Ti", 0.994, 0.7979, 0.7989], ["O", 0.6024, 0.8535, 0.6983], ["Ti", 0.6493, 0.2878, 0.6763], ["O", 0.3549, 0.2437, 0.7221], ["O", 0.7008, 0.2608, 0.9128], ["O", 0.9508, 0.8099, 0.9659], ["Ti", 0.0846, 0.6692, 0.703], ["O", 0.5403, 0.7393, 0.772], ["O", 0.1489, 0.5129, 0.7287], ["O", 0.1532, 0.9031, 0.6048], ["Ti", 0.4384, 0.3841, 0.736], ["Ti", 0.611, 0.5746, 0.5321], ["Ti", 0.0092, 0.4121, 0.7338], ["O", 0.2193, 0.7151, 0.7449], ["Ti", 0.3773, 0.3808, 0.9202], ["O", 0.7485, 0.409, 0.6657], ["O", 0.7884, 0.0033, 0.9501], ["O", 0.2571, 0.9442, 0.9526], ["Ti", 0.3844, 0.0912, 0.733], ["O", 0.4674, 0.1371, 0.793], ["O", 0.3738, 0.917, 0.7665], ["Ti", 0.1688, 0.9778, 0.6564], ["O", 0.5314, 0.0982, 0.8798], ["Ti", 0.2065, 0.8974, 0.8992], ["O", 0.864, 0.887, 0.8107], ["O", 0.7713, 0.5572, 0.5415], ["O", 0.3172, 0.9685, 0.8607], ["O", 0.5739, 0.7204, 0.5508], ["Ti", 0.631, 0.7348, 0.8926], ["O", 0.8282, 0.7699, 0.4904], ["O", 0.8606, 0.9022, 0.5971], ["O", 0.5421, 0.8188, 0.8544], ["O", 0.6386, 0.6186, 0.466], ["O", 0.0835, 0.2952, 0.7789], ["O", 0.2242, 0.7367, 0.8964], ["O", 0.0435, 0.5436, 0.9094], ["O", 0.1262, 0.1184, 0.4678], ["Ti", 0.8377, 0.0487, 0.8131], ["Ti", 0.7879, 0.5633, 0.6786], ["O", 0.4951, 0.3792, 0.6757], ["O", 0.3357, 0.6782, 0.8151], ["Ti", 0.1061, 0.1285, 0.7844], ["O", 0.3931, 0.8323, 0.5968], ["O", 0.9649, 0.9759, 0.5022], ["O", 0.9041, 0.4274, 0.7784], ["O", 0.9834, 0.1309, 0.8275], ["Ti", 0.5342, 0.6891, 0.7174], ["O", 0.2695, 0.4656, 0.878], ["Ti", 0.6214, 0.229, 0.796], ["O", 0.3583, 0.2859, 0.5952], ["O", 0.7486, 0.1585, 0.6942], ["O", 0.9896, 0.7407, 0.6504], ["O", 0.4917, 0.9421, 0.5021], ["Ti", 0.6828, 0.0017, 0.7161], ["Ti", 0.9519, 0.4132, 0.9104], ["O", 0.4177, 0.5542, 0.7321], ["O", 0.9745, 0.4488, 0.4982], ["O", 0.1913, 0.6443, 0.6534], ["O", 0.2269, 0.6928, 0.5749], ["O", 0.644, 0.6133, 0.993], ["Ti", 0.8936, 0.8953, 0.9192], ["Ti", 0.4808, 0.9094, 0.6564], ["Ti", 0.8976, 0.459, 0.5522], ["Ti", 0.8481, 0.8298, 0.6461], ["O", 0.8281, 0.9477, 0.6899], ["O", 0.1264, 0.6425, 0.9885], ["O", 0.7141, 0.9258, 0.5371], ["Ti", 0.2193, 0.3518, 0.8357], ["O", 0.4862, 0.4947, 0.4984], ["O", 0.3382, 0.4023, 0.7858], ["O", 0.3108, 0.2553, 0.5009], ["O", 0.5258, 0.4389, 0.9165], ["O", 0.5852, 0.4328, 0.5701], ["Ti", 0.3886, 0.1163, 0.8486], ["O", 0.2105, 0.0609, 0.738], ["O", 0.3358, 0.9978, 0.6712], ["O", 0.2345, 0.1696, 0.8186], ["O", 0.1596, 0.5139, 0.8143], ["O", 0.9855, 0.308, 0.956], ["O", 0.1243, 0.1313, 0.9865], ["Ti", 0.3303, 0.6751, 0.6233], ["Ti", 0.5719, 0.8897, 0.5542], ["Ti", 0.9309, 0.3129, 0.8199], ["O", 0.7801, 0.0447, 0.8688], ["O", 0.4264, 0.7454, 0.671], ["O", 0.1265, 0.6201, 0.4706], ["Ti", 0.8798, 0.8657, 0.5349], ["O", 0.529, 0.0661, 0.7008], ["Ti", 0.6724, 0.1096, 0.9099], ["O", 0.9832, 0.7325, 0.7459], ["O", 0.4085, 0.5369, 0.6152], ["O", 0.3117, 0.0373, 0.5574], ["O", 0.2498, 0.8279, 0.5033], ["Ti", 0.2153, 0.8856, 0.7495], ["O", 0.667, 0.5976, 0.7163], ["O", 0.3426, 0.2622, 0.8754], ["O", 0.7842, 0.7942, 0.898], ["O", 0.6583, 0.585, 0.8743], ["O", 0.7231, 0.3046, 0.5017], ["O", 0.0387, 0.6971, 0.8409], ["O", 0.6133, 0.1166, 0.9797], ["O", 0.6261, 0.1104, 0.461], ["O", 0.6941, 0.0386, 0.7728], ["Ti", 0.3795, 0.1837, 0.548], ["O", 0.6092, 0.2573, 0.621], ["Ti", 0.9241, 0.1263, 0.6965], ["O", 0.8268, 0.327, 0.5762], ["Ti", 0.4364, 0.8031, 0.8098], ["O", 0.5388, 0.7647, 0.9437], ["O", 0.9686, 0.2859, 0.7006], ["O", 0.426, 0.2557, 0.9589], ["Ti", 0.6674, 0.4203, 0.8858], ["O", 0.759, 0.6869, 0.6425], ["O", 0.5424, 0.1814, 0.5452], ["O", 0.578, 0.9504, 0.6129], ["O", 0.7986, 0.4696, 0.941], ["O", 0.945, 0.5448, 0.6982], ["Ti", 0.0699, 0.6789, 0.598], ["Ti", 0.6689, 0.2898, 0.5581], ["O", 0.958, 0.0792, 0.75], ["Ti", 0.2658, 0.8767, 0.5606], ["O", 0.7874, 0.2224, 0.8045], ["Ti", 0.1527, 0.6057, 0.8702], ["O", 0.2905, 0.46, 0.961], ["O", 0.9932, 0.7554, 0.5551], ["O", 0.601, 0.3399, 0.8367], ["O", 0.0442, 0.0808, 0.6594], ["Ti", 0.2693, 0.5662, 0.7728], ["O", 0.1173, 0.9167, 0.7952], ["Ti", 0.4707, 0.3853, 0.6153], ["O", 0.0423, 0.9297, 0.8957], ["O", 0.1348, 0.8623, 0.6958]]}, "structure_after_r2scan": {"lattice_angstrom": [[11.106, 0.0, 0.0], [0.0, 11.106, 0.0], [0.0, 0.0, 30.824]], "sites_fractional": [["Si", 0.0195, 0.0231, 0.454], ["Ge", 0.2409, 0.2205, 0.4489], ["Si", 0.0283, 0.5113, 0.4546], ["Ge", 0.2155, 0.7417, 0.4519], ["Si", 0.5282, 0.0048, 0.4512], ["Ge", 0.7136, 0.2411, 0.4484], ["Si", 0.5207, 0.527, 0.4464], ["Ge", 0.7471, 0.7269, 0.442], ["Si", 0.1282, 0.3726, 0.4089], ["Ge", 0.382, 0.1081, 0.4059], ["Si", 0.1066, 0.8764, 0.406], ["Ge", 0.3736, 0.6375, 0.4081], ["Si", 0.6091, 0.3768, 0.4021], ["Ge", 0.8785, 0.1334, 0.4103], ["Si", 0.6258, 0.8714, 0.4041], ["Ge", 0.8888, 0.6069, 0.404], ["Si", 0.0034, 0.2525, 0.3621], ["Ge", 0.2429, 0.9937, 0.3608], ["Si", 0.9984, 0.7464, 0.3596], ["Ge", 0.2495, 0.5012, 0.3624], ["Si", 0.4947, 0.2435, 0.3596], ["Ge", 0.7522, 0.0038, 0.3619], ["Si", 0.501, 0.7514, 0.3599], ["Ge", 0.7461, 0.4954, 0.3594], ["Si", 0.1223, 0.125, 0.3153], ["Ge", 0.3778, 0.375, 0.3153], ["Si", 0.1223, 0.625, 0.3153], ["Ge", 0.3778, 0.875, 0.3153], ["Si", 0.6223, 0.125, 0.3153], ["Ge", 0.8778, 0.375, 0.3153], ["Si", 0.6223, 0.625, 0.3153], ["Ge", 0.8778, 0.875, 0.3153], ["Si", 0.0027, 0.0, 0.2702], ["Ge", 0.2472, 0.25, 0.2702], ["Si", 0.0027, 0.5, 0.2702], ["Ge", 0.2472, 0.75, 0.2702], ["Si", 0.5027, 0.0, 0.2702], ["Ge", 0.7472, 0.25, 0.2702], ["Si", 0.5027, 0.5, 0.2702], ["Ge", 0.7472, 0.75, 0.2702], ["Si", 0.1223, 0.375, 0.2252], ["Ge", 0.3778, 0.125, 0.2252], ["Si", 0.1223, 0.875, 0.2252], ["Ge", 0.3778, 0.625, 0.2252], ["Si", 0.6223, 0.375, 0.2252], ["Ge", 0.8778, 0.125, 0.2252], ["Si", 0.6223, 0.875, 0.2252], ["Ge", 0.8778, 0.625, 0.2252], ["Si", 0.0027, 0.25, 0.1802], ["Ge", 0.2472, 0.0, 0.1802], ["Si", 0.0027, 0.75, 0.1802], ["Ge", 0.2472, 0.5, 0.1802], ["Si", 0.5027, 0.25, 0.1802], ["Ge", 0.7472, 0.0, 0.1802], ["Si", 0.5027, 0.75, 0.1802], ["Ge", 0.7472, 0.5, 0.1802], ["Si", 0.1223, 0.125, 0.1351], ["Ge", 0.3778, 0.375, 0.1351], ["Si", 0.1223, 0.625, 0.1351], ["Ge", 0.3778, 0.875, 0.1351], ["Si", 0.6223, 0.125, 0.1351], ["Ge", 0.8778, 0.375, 0.1351], ["Si", 0.6223, 0.625, 0.1351], ["Ge", 0.8778, 0.875, 0.1351], ["Si", 0.9963, 0.0059, 0.0903], ["Ge", 0.25, 0.249, 0.0904], ["Si", 0.0013, 0.4985, 0.0916], ["Ge", 0.2512, 0.7528, 0.0893], ["Si", 0.5028, 0.9963, 0.0897], ["Ge", 0.7445, 0.2542, 0.0892], ["Si", 0.5021, 0.5015, 0.0871], ["Ge", 0.7501, 0.7472, 0.0891], ["Si", 0.1232, 0.3779, 0.0476], ["Ge", 0.3777, 0.12, 0.0453], ["Si", 0.1158, 0.878, 0.048], ["Ge", 0.3883, 0.6389, 0.0405], ["Si", 0.6181, 0.369, 0.0403], ["Ge", 0.8843, 0.1424, 0.0432], ["Si", 0.625, 0.8729, 0.0434], ["Ge", 0.8811, 0.6178, 0.0447], ["Si", 0.0308, 0.2469, 0.9978], ["Ge", 0.2206, 0.0195, 0.0029], ["Si", 0.0184, 0.7351, 0.0049], ["Ge", 0.2262, 0.5296, 0.0066], ["Si", 0.5076, 0.2242, 0.9981], ["Ge", 0.7332, 0.0283, 0.0041], ["Si", 0.5454, 0.7293, 0.9941], ["Ge", 0.7469, 0.5017, 0.9964], ["O", 0.8349, 0.3986, 0.8644], ["O", 0.9842, 0.5278, 0.5906], ["O", 0.5775, 0.3532, 0.7463], ["O", 0.0513, 0.345, 0.8613], ["Ti", 0.9896, 0.8189, 0.7978], ["O", 0.5622, 0.8797, 0.6942], ["Ti", 0.6323, 0.3084, 0.6772], ["O", 0.3334, 0.273, 0.7285], ["O", 0.6804, 0.2705, 0.9137], ["O", 0.9423, 0.8062, 0.9672], ["Ti", 0.0683, 0.6909, 0.7019], ["O", 0.5043, 0.7636, 0.7715], ["O", 0.13, 0.5344, 0.7293], ["O", 0.1344, 0.9112, 0.5992], ["Ti", 0.4235, 0.4095, 0.7336], ["Ti", 0.6027, 0.5711, 0.5293], ["Ti", 0.9915, 0.4293, 0.7314], ["O", 0.2056, 0.7373, 0.7442], ["Ti", 0.3677, 0.3876, 0.9201], ["O", 0.7239, 0.437, 0.6655], ["O", 0.7857, 0.0136, 0.9481], ["O", 0.2557, 0.9573, 0.9515], ["Ti", 0.3733, 0.1267, 0.7481], ["O", 0.4719, 0.1628, 0.8018], ["O", 0.3559, 0.9449, 0.7708], ["Ti", 0.1568, 0.9893, 0.6494], ["O", 0.5047, 0.1041, 0.8875], ["Ti", 0.1981, 0.9041, 0.9006], ["O", 0.8635, 0.905, 0.815], ["O", 0.7627, 0.5523, 0.5396], ["O", 0.3028, 0.9713, 0.8589], ["O", 0.5664, 0.7202, 0.5453], ["Ti", 0.6196, 0.7514, 0.8936], ["O", 0.8258, 0.7658, 0.4887], ["O", 0.8466, 0.9203, 0.5923], ["O", 0.5245, 0.8284, 0.855], ["O", 0.6362, 0.6151, 0.4633], ["O", 0.0719, 0.3085, 0.7756], ["O", 0.2201, 0.7449, 0.9006], ["O", 0.0366, 0.5537, 0.9046], ["O", 0.1279, 0.1145, 0.4658], ["Ti", 0.8155, 0.0612, 0.8115], ["Ti", 0.7682, 0.5892, 0.6789], ["O", 0.473, 0.3901, 0.674], ["O", 0.3076, 0.6952, 0.8181], ["Ti", 0.0938, 0.1423, 0.7795], ["O", 0.3768, 0.8159, 0.5913], ["O", 0.9637, 0.974, 0.4993], ["O", 0.8903, 0.4399, 0.7771], ["O", 0.9671, 0.1453, 0.8221], ["Ti", 0.5116, 0.7149, 0.7165], ["O", 0.2681, 0.4789, 0.8749], ["Ti", 0.6098, 0.2715, 0.7979], ["O", 0.3502, 0.2753, 0.5928], ["O", 0.7294, 0.1792, 0.6948], ["O", 0.9728, 0.7561, 0.6494], ["O", 0.4819, 0.9445, 0.496], ["Ti", 0.6557, 0.0217, 0.7131], ["Ti", 0.9532, 0.4172, 0.9074], ["O", 0.3954, 0.5766, 0.7317], ["O", 0.9676, 0.4476, 0.4964], ["O", 0.1702, 0.6483, 0.6521], ["O", 0.2014, 0.6913, 0.5728], ["O", 0.6421, 0.6224, 0.9893], ["Ti", 0.8898, 0.8964, 0.9222], ["Ti", 0.4529, 0.8976, 0.6434], ["Ti", 0.8888, 0.4548, 0.5504], ["Ti", 0.8338, 0.8504, 0.6418], ["O", 0.801, 0.9692, 0.683], ["O", 0.1212, 0.6432, 0.9878], ["O", 0.7064, 0.9287, 0.5289], ["Ti", 0.2157, 0.3691, 0.832], ["O", 0.4807, 0.4927, 0.495], ["O", 0.3269, 0.4274, 0.7879], ["O", 0.3141, 0.2485, 0.499], ["O", 0.5148, 0.4545, 0.9181], ["O", 0.5714, 0.4325, 0.5683], ["Ti", 0.3745, 0.1252, 0.8524], ["O", 0.2051, 0.0784, 0.7314], ["O", 0.3271, 0.9971, 0.6544], ["O", 0.238, 0.1788, 0.8094], ["O", 0.1424, 0.5239, 0.8138], ["O", 0.9844, 0.3164, 0.955], ["O", 0.1219, 0.1385, 0.985], ["Ti", 0.3082, 0.6675, 0.6198], ["Ti", 0.5649, 0.8896, 0.5464], ["Ti", 0.9206, 0.3232, 0.8179], ["O", 0.7436, 0.069, 0.8635], ["O", 0.4112, 0.7374, 0.6653], ["O", 0.1223, 0.6168, 0.4682], ["Ti", 0.8701, 0.8702, 0.5314], ["O", 0.5052, 0.1086, 0.7144], ["Ti", 0.6554, 0.1196, 0.9114], ["O", 0.9678, 0.7575, 0.7442], ["O", 0.38, 0.5289, 0.6083], ["O", 0.3101, 0.0274, 0.554], ["O", 0.2422, 0.8224, 0.5005], ["Ti", 0.2063, 0.9103, 0.7456], ["O", 0.649, 0.6302, 0.7168], ["O", 0.3187, 0.2679, 0.8764], ["O", 0.7728, 0.812, 0.8967], ["O", 0.6534, 0.6022, 0.877], ["O", 0.7119, 0.3093, 0.5006], ["O", 0.0478, 0.7221, 0.8388], ["O", 0.6083, 0.1219, 0.9802], ["O", 0.6237, 0.1116, 0.459], ["O", 0.6939, 0.0268, 0.7682], ["Ti", 0.3783, 0.1743, 0.5459], ["O", 0.5975, 0.2685, 0.6222], ["Ti", 0.9092, 0.1429, 0.691], ["O", 0.8176, 0.3239, 0.5752], ["Ti", 0.4091, 0.8225, 0.8135], ["O", 0.5314, 0.7796, 0.945], ["O", 0.9515, 0.3048, 0.6969], ["O", 0.4246, 0.266, 0.9587], ["Ti", 0.6635, 0.4408, 0.8923], ["O", 0.7412, 0.7089, 0.6408], ["O", 0.5418, 0.1743, 0.5453], ["O", 0.5619, 0.9472, 0.6039], ["O", 0.7894, 0.4736, 0.9408], ["O", 0.9263, 0.5648, 0.698], ["Ti", 0.0482, 0.6779, 0.598], ["Ti", 0.6604, 0.2906, 0.5569], ["O", 0.9556, 0.0955, 0.7424], ["Ti", 0.2494, 0.8724, 0.5567], ["O", 0.7708, 0.2376, 0.7998], ["Ti", 0.1533, 0.6199, 0.8687], ["O", 0.2708, 0.4596, 0.9583], ["O", 0.9704, 0.7546, 0.5562], ["O", 0.596, 0.3747, 0.8393], ["O", 0.0289, 0.0925, 0.6543], ["Ti", 0.2504, 0.5865, 0.7722], ["O", 0.1041, 0.9435, 0.7901], ["Ti", 0.455, 0.3827, 0.6124], ["O", 0.0337, 0.9381, 0.8975], ["O", 0.1297, 0.8768, 0.6909]]}, "definitions": "The barrier for holes is the channel's valence edge less the insulator's, and that for electrons is the insulator's conduction edge less the channel's. By our own rule, the glass's valence edge passes over one filled level for every 20 anions, which in oxides usually puts it 0.2 to 0.7 eV under the highest, and with nitrogen can put it further. Its conduction edge passes over up to as many empty levels that are spread over fewer than ten atoms.", "run_times": ["r²SCAN and HSE06 on the channel's crystal in our DFT code (8 atoms): 40 s on 16 vCPUs (AMD EPYC).", "melt, quench and vibrations of the glass with PET-MAD, 6 runs (105 atoms): 1,273 to 3,228 s each on 4 vCPUs (AMD EPYC, Intel Xeon).", "r²SCAN relaxation of the glass in our DFT code, 6 runs (105 atoms): 143 to 1,404 s each on 16 vCPUs (AMD EPYC, Intel Xeon).", "levels of the glass in our DFT code, once with HSE06 and twice with dielectric-dependent PBE0, 6 runs (105 atoms): 282 to 732 s each on 16 vCPUs (AMD EPYC).", "melt and quench of the insulator on the channel with PET-MAD, 10 runs (224 atoms): 685 to 1,403 s each on 16 vCPUs (AMD EPYC, Intel Xeon).", "r²SCAN relaxation of the stack in our DFT code, 10 runs (224 atoms): 160 to 587 s each on 16 vCPUs (AMD EPYC, Intel Xeon)."]}